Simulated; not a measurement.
{"formula": "BaMgZnSn2", "space_group": "I-4m2", "property": "Mössbauer parameters", "of": {"nucleus": "119Sn"}, "method": {"name": "r²SCAN", "program": "dft", "known_error": "In our tests its isomer shifts missed 27 measured ones by 0.12 mm/s on average, and its splittings were typically a quarter off, and too large for tin(II)."}, "notes": ["The parameters are for atoms at rest. Velocities are for the γ ray of 23.87 keV. The splitting has the sign of eQVzz, for the excited level's tabulated quadrupole moment Q of −132 mb (Stone, IAEA, INDC(NDS)-0833, 2021).", "The isomer shift is against CaSnO₃ or SnO₂, from the density at the nucleus by a straight line that is fitted to the measured shifts of 27 sites. How well it ranks similar crystals hasn't been tested.", "Spin–orbit coupling is left out, which can move the gradients at and beside Sn. In our tests it moved some heavy elements' by next to nothing, and Bi's in Bi₂Se₃ by over half."], "structure": {"cell": {"a": 4.83, "c": 11.871}, "sites": [["Ba", "2a", 0, 0, 0], ["Mg", "2c", 0, 0.5, 0.25], ["Zn", "2d", 0, 0.5, 0.75], ["Sn", "4e", 0, 0, 0.3776]], "relaxed_in": "r²SCAN", "starting_structure": "a calculated one from the Alexandria database"}, "values": {"sites": {"Sn": {"isomer_shift_mm_per_s": 1.91, "quadrupole_splitting_mm_per_s": 1.59, "Vzz_1e21_V_per_m2": -17.6, "asymmetry": 0.76, "Vzz_axis": "at right angles to c"}}}, "ground_state": {"method": "r²SCAN", "program": "dft", "energy_above_hull_meV_per_atom": 46, "magnetic_order": "none"}, "notes_on_the_results": {"notes": ["By Löwdin's projections, Sn's valence shell holds 1.53 s and 3.56 p electrons, of which the p orbital along the axis of Vzz holds 1.35 electrons, and the two across it 1.10 each on average. These counts move charge from anions to cations, so they compare only between sites with like neighbours, and to about 0.03 electron. In our tests such counts followed large changes of a gradient, but not always those of about 10%. In a few test crystals an s electron was worth about +3.6 mm/s of shift, and a p electron −0.4.", "The remaining notes are on the crystal's structure and ground state.", "The crystal lies 46 meV per atom above another structure of this formula, one from our own calculations in space group P4/nmm."]}, "run_times": {"this_property": ["r²SCAN single point with electric field gradients (5 atoms, 3,087 k-points): 16 s on 16 vCPUs (AMD EPYC).", "r²SCAN single point with electric field gradients (5 atoms, 1,600 k-points): 30 s on 4 vCPUs (AMD EPYC).", "r²SCAN single point (5 atoms, 600 k-points): 18 s on 4 vCPUs (AMD EPYC).", "Together these used 7.5 vCPU-minutes."]}}